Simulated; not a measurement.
{"material": "CuPd(110) on YF₃(111) (β-YF₃ structure)", "family": "metal films on oxides and halides", "design": {"metal": "CuPd(110)", "substrate": "YF3(111)"}, "interface": "CuPd(110) on YF₃(111) (β-YF₃ structure)", "metal_structure": "caesium chloride", "model": "A clean film on a clean face, at 0 K. It is strained to a common cell with at least six of its atoms to a layer, and never to a smaller one or a multiple of that, even where the two lattices match, so it usually meets the face at many different sites. The work of adhesion is the work to part them, or twice the metal's surface energy if that is less. The contact angle follows from it by the Young–Dupré equation.", "method": "r²SCAN+rVV10 with PAW at 450 eV, in the DFT code. The learned potential PET-MAD searched for the face's reconstruction and the film's placing, and DFT relaxed the lowest that it found, with the ceramic's lower half held and the film's outer layers rigid. There is no dipole correction. Each material's crystal and surface energy, and an insulator's band edges, were calculated once beforehand, and aren't among this design's timed runs.", "check_against_measurements": {"summary": "The work of adhesion was compared with published wetting, mostly read at second hand (Harding 1970, Ogino 1973, Li 1992, Gladkikh 2015, and others). Nearly all is of liquid drops, whose works were divided by 0.78, the median ratio of the liquids' measured tensions to the calculated surface energies. On 46 pairs, changes were 0.73 J/m² off, against 0.84 for predicting none, but changes of substrate alone were no better than predicting none, and Fe, Co and Ni on silica came out about 1 J/m² too low. So the least change is supported only for a change of metal. A single contact angle, fitted to all pairs, does better, at 0.60. Pairs that reacted in the laboratory were left out, though some are allowed here, such as Ti on MgO. The angle was not scored, and the height and the barrier are unchecked. Three pairs that were found later, on Y₂O₃ and BaTiO₃, were missed by 0.4 to 0.6 J/m², and leave those figures nearly as they are. Only 16 of the listed crystals were compared, so the rest are unchecked, as are films of Sb, Bi and compounds.", "properties": {"work of adhesion": {"bar": "missed, with an error in a change of 0.73 J/m² where at most 0.45 was allowed, and 73% of signs right where 80% were needed", "least_change_taken_as_resolved": "0.8 J/m²"}}, "failed": {"a work of adhesion's change between two substrates": "an error in a change of 0.68 J/m², against a bar of 0.45 and 0.60 for predicting no change"}}, "known_limit": "The work to part is the strained film's, while the metal's surface energy is the unstrained one. The contact angle, the cap on the work of adhesion and any interface energy therefore mix the two, and may be biased where the strain changes the film's area by over 5%, as it does in this cell. The size of that bias wasn't calculated.", "warnings": ["The film is perfectly ordered, and none of its elements is let gather at a face. Its contact angle is only formal."], "work_of_adhesion_J_per_m2": 0.63, "work_to_part_J_per_m2": 0.63, "work_to_part_before_sides_relax_J_per_m2": 0.78, "work_to_part_by_PET_MAD_J_per_m2": 0.41, "given_back_as_sides_relax_J_per_m2": {"film": 0.02, "ceramic": 0.12}, "contact_angle_degrees": 132, "metal_surface_energy_J_per_m2": 1.95, "ceramic_surface_energy_mean_of_both_faces_J_per_m2": 0.97, "first_layer_above_highest_ceramic_atom_angstrom": 1.96, "first_layer_to_nearest_ceramic_atom": {"Cu–F": {"least_angstrom": 2.04, "mean_angstrom": 2.71, "film_atoms": 9, "film_atoms_near_the_least": 3, "near_means_within_angstrom": 0.35}, "Cu–Y": {"least_angstrom": 3.3, "mean_angstrom": 3.59, "film_atoms": 9, "film_atoms_near_the_least": 7, "near_means_within_angstrom": 0.35}, "Pd–F": {"least_angstrom": 2.22, "mean_angstrom": 2.76, "film_atoms": 9, "film_atoms_near_the_least": 3, "near_means_within_angstrom": 0.35}, "Pd–Y": {"least_angstrom": 3.21, "mean_angstrom": 3.58, "film_atoms": 9, "film_atoms_near_the_least": 5, "near_means_within_angstrom": 0.35}}, "in_the_top_angstrom_of_a_cell_of_the_bare_face": "4 F", "area_angstrom2": 119.0, "film_principal_strains": [0.0641, -0.0008], "angle_as_laid_between_film_shortest_in_plane_bond_and_face_shortest_repeat_degrees": 0.0, "k_mesh": [3, 2, 1], "electron_barrier_with_HSE06_edges_eV": 4.53, "ceramic_HSE06_gap_on_its_mesh_eV": 10.32, "barrier_range_over_the_middle_atoms_eV": 0.58, "barrier_definition": "The bulk's HSE06 conduction edge, lined up on the electrostatic potential at the slab's middle atoms, less the slab's r²SCAN+rVV10 Fermi level. The range is the span of those atoms' line-ups. That span is between single sites of a thin, relaxed slab, and isn't the mean's error. In 173 test designs the innermost atoms alone moved the mean by at most about 0.25 eV.", "bulk_HSE06_and_r2SCAN_edges_seconds_on_16_CPUs": 31, "crystals": ["YF₃ is indexed in Pnma, with a = 6.364 Å, b = 6.838 Å, c = 4.347 Å, as DFT relaxed it. It started from the Crystallography Open Database's entry 4124705, which PET-MAD relaxed first.", "CuPd is indexed in Pm-3m, with a = 2.966 Å, as DFT relaxed it. It started from the Crystallography Open Database's entry 9008813, which PET-MAD relaxed first."], "structure_relaxed_by_PET_MAD": {"cell_angstrom": [[-5.256, 7.723, 0.0], [-10.159, -7.723, 0.0], [0.0, 0.0, 28.476]], "elements": ["F", "F", "F", "F", "F", "F", "F", "F", "Y", "Y", "F", "F", "F", "F", "Y", "Y", "Y", "Y", "F", "F", "F", "F", "Y", "Y", "F", "F", "F", "F", "F", "F", "F", "F", "F", "F", "F", "F", "F", "F", "F", "F", "Y", "Y", "F", "F", "F", "F", "Y", "Y", "Y", "Y", "F", "F", "F", "F", "Y", "Y", "F", "F", "F", "F", "F", "F", "F", "F", "F", "F", "F", "F", "F", "F", "F", "F", "Y", "Y", "F", "F", "F", "F", "Y", "Y", "Y", "Y", "F", "F", "F", "F", "Y", "Y", "F", "F", "F", "F", "F", "F", "F", "F", "Pd", "Pd", "Pd", "Pd", "Pd", "Pd", "Pd", "Pd", "Pd", "Cu", "Cu", "Cu", "Cu", "Cu", "Cu", "Cu", "Cu", "Cu", "Pd", "Pd", "Pd", "Pd", "Pd", "Pd", "Pd", "Pd", "Pd", "Cu", "Cu", "Cu", "Cu", "Cu", "Cu", "Cu", "Cu", "Cu", "Pd", "Pd", "Pd", "Pd", "Pd", "Pd", "Pd", "Pd", "Pd", "Cu", "Cu", "Cu", "Cu", "Cu", "Cu", "Cu", "Cu", "Cu", "Pd", "Pd", "Pd", "Pd", "Pd", "Pd", "Pd", "Pd", "Pd", "Cu", "Cu", "Cu", "Cu", "Cu", "Cu", "Cu", "Cu", "Cu"], "positions_angstrom": [[-11.146, -0.928, 5.5], [-3.438, -0.928, 5.5], [-6.653, 1.328, 5.818], [-9.105, -6.395, 5.818], [-11.129, -4.061, 6.091], [-8.677, 3.662, 6.091], [-13.343, -2.385, 6.112], [-5.636, -2.385, 6.112], [-13.104, -0.273, 6.529], [-5.397, -0.273, 6.529], [-5.092, 3.462, 6.693], [-7.544, -4.262, 6.693], [-3.566, 1.261, 6.56], [-11.274, 1.261, 6.56], [-9.705, -0.399, 7.004], [-1.998, -0.399, 7.004], [-2.931, 3.373, 7.166], [-10.638, 3.373, 7.166], [-1.232, 1.601, 7.388], [-8.939, 1.601, 7.388], [-5.026, 6.955, 7.369], [-7.478, -0.768, 7.369], [-9.539, -4.764, 7.475], [-7.087, 2.959, 7.475], [-9.298, -2.45, 7.773], [-6.847, 5.274, 7.773], [-11.646, -0.984, 8.098], [-3.938, -0.984, 8.098], [-5.696, 1.221, 8.188], [-13.403, 1.221, 8.188], [-11.407, -3.741, 8.595], [-8.955, 3.982, 8.595], [-3.597, 4.926, 8.676], [-6.049, -2.798, 8.676], [-9.341, -0.24, 9.17], [-1.634, -0.24, 9.17], [-3.288, 2.166, 9.217], [-10.995, 2.166, 9.217], [-5.745, 3.548, 9.325], [-8.196, -4.175, 9.325], [-5.464, 5.787, 9.659], [-7.916, -1.936, 9.659], [-10.079, -5.864, 9.786], [-7.628, 1.859, 9.786], [-13.772, -0.612, 9.885], [-6.065, -0.612, 9.885], [-12.077, -2.146, 10.058], [-4.37, -2.146, 10.058], [-5.439, 1.571, 10.384], [-13.151, 1.567, 10.388], [-11.443, 0.034, 10.613], [-3.728, 0.037, 10.61], [-9.874, -2.441, 10.699], [-7.413, 5.277, 10.71], [-1.881, 1.396, 10.797], [-9.591, 1.398, 10.79], [-11.754, -4.122, 11.166], [-9.307, 3.601, 11.164], [-4.026, 4.967, 11.29], [-6.476, -2.76, 11.281], [-8.196, -0.349, 11.314], [-5.738, 7.375, 11.337], [-3.741, 2.257, 11.816], [-11.45, 2.251, 11.811], [-6.072, 3.161, 11.963], [-8.529, -4.558, 11.913], [-11.794, -1.821, 12.328], [-4.105, -1.825, 12.3], [-5.844, 0.371, 12.326], [-13.558, 0.402, 12.393], [-10.665, -5.828, 12.714], [-8.216, 1.887, 12.698], [-10.371, -3.548, 12.936], [-7.932, 4.176, 12.941], [-2.336, 0.211, 13.089], [-10.042, 0.199, 13.096], [-8.492, -2.233, 13.075], [-6.038, 5.496, 13.121], [-4.343, 3.844, 13.336], [-6.799, -3.892, 13.316], [-7.852, -0.18, 13.473], [-5.403, 7.566, 13.513], [-13.907, -1.728, 14.014], [-6.203, -1.744, 13.994], [-12.355, -3.976, 13.864], [-9.906, 3.722, 13.872], [-12.055, -0.269, 13.97], [-4.362, -0.257, 13.926], [-4.103, 1.899, 14.39], [-11.793, 1.883, 14.393], [-6.434, 3.511, 14.552], [-8.821, -4.245, 14.446], [-10.685, -1.943, 14.614], [-3.037, -1.95, 14.544], [-6.33, 0.675, 14.722], [-14.039, 0.657, 14.858], [-12.869, 6.164, 16.795], [-9.42, 3.541, 16.776], [-21.364, 0.967, 16.892], [-14.539, 3.654, 16.756], [-11.092, 1.029, 16.775], [-16.264, 0.93, 16.78], [-12.777, -1.597, 16.829], [-17.917, -1.46, 16.752], [-19.645, 3.627, 16.828], [-15.44, 6.24, 16.669], [-11.975, 3.63, 16.83], [-13.798, 8.691, 16.792], [-17.105, 3.496, 16.758], [-13.675, 1.076, 16.814], [-18.806, 1.06, 16.783], [-15.36, -1.594, 16.806], [-10.313, 6.107, 16.85], [-16.972, -4.117, 16.635], [-14.615, 7.392, 18.805], [-11.127, 4.836, 18.868], [-7.642, 2.333, 18.781], [-16.262, 4.863, 18.774], [-12.79, 2.269, 18.838], [-17.909, 2.27, 18.839], [-14.481, -0.288, 18.829], [-19.613, -0.278, 18.841], [-16.172, -2.919, 18.806], [-13.697, 4.835, 18.821], [-10.205, 2.265, 18.827], [-12.045, 7.413, 18.863], [-15.349, 2.305, 18.768], [-11.912, -0.279, 18.809], [-17.046, -0.344, 18.826], [-18.846, 4.853, 18.862], [-18.726, -2.844, 18.777], [-20.485, 2.273, 18.834], [-12.846, 6.128, 20.878], [-9.381, 3.554, 20.878], [-21.331, 0.979, 20.878], [-14.519, 3.554, 20.878], [-11.055, 0.979, 20.878], [-16.193, 0.979, 20.878], [-12.728, -1.595, 20.878], [-17.866, -1.595, 20.878], [-19.658, 3.554, 20.878], [-15.415, 6.128, 20.878], [-11.95, 3.554, 20.878], [-13.741, 8.702, 20.878], [-17.088, 3.554, 20.878], [-13.624, 0.979, 20.878], [-18.762, 0.979, 20.878], [-15.297, -1.595, 20.878], [-10.277, 6.128, 20.878], [-16.971, -4.17, 20.878], [-14.578, 7.415, 22.976], [-11.114, 4.841, 22.976], [-7.649, 2.266, 22.976], [-16.252, 4.841, 22.976], [-12.787, 2.266, 22.976], [-17.925, 2.266, 22.976], [-14.461, -0.308, 22.976], [-19.599, -0.308, 22.976], [-16.134, -2.883, 22.976], [-13.683, 4.841, 22.976], [-10.218, 2.266, 22.976], [-12.009, 7.415, 22.976], [-15.356, 2.266, 22.976], [-11.892, -0.308, 22.976], [-17.03, -0.308, 22.976], [-18.821, 4.841, 22.976], [-18.703, -2.882, 22.976], [-20.494, 2.266, 22.976]]}, "structure_relaxed_by_DFT": {"cell_angstrom": [[-5.256, 7.723, 0.0], [-10.159, -7.723, 0.0], [0.0, 0.0, 28.476]], "elements": ["F", "F", "F", "F", "F", "F", "F", "F", "Y", "Y", "F", "F", "F", "F", "Y", "Y", "Y", "Y", "F", "F", "F", "F", "Y", "Y", "F", "F", "F", "F", "F", "F", "F", "F", "F", "F", "F", "F", "F", "F", "F", "F", "Y", "Y", "F", "F", "F", "F", "Y", "Y", "Y", "Y", "F", "F", "F", "F", "Y", "Y", "F", "F", "F", "F", "F", "F", "F", "F", "F", "F", "F", "F", "F", "F", "F", "F", "Y", "Y", "F", "F", "F", "F", "Y", "Y", "Y", "Y", "F", "F", "F", "F", "Y", "Y", "F", "F", "F", "F", "F", "F", "F", "F", "Pd", "Pd", "Pd", "Pd", "Pd", "Pd", "Pd", "Pd", "Pd", "Cu", "Cu", "Cu", "Cu", "Cu", "Cu", "Cu", "Cu", "Cu", "Pd", "Pd", "Pd", "Pd", "Pd", "Pd", "Pd", "Pd", "Pd", "Cu", "Cu", "Cu", "Cu", "Cu", "Cu", "Cu", "Cu", "Cu", "Pd", "Pd", "Pd", "Pd", "Pd", "Pd", "Pd", "Pd", "Pd", "Cu", "Cu", "Cu", "Cu", "Cu", "Cu", "Cu", "Cu", "Cu", "Pd", "Pd", "Pd", "Pd", "Pd", "Pd", "Pd", "Pd", "Pd", "Cu", "Cu", "Cu", "Cu", "Cu", "Cu", "Cu", "Cu", "Cu"], "positions_angstrom": [[-11.146, -0.928, 5.5], [-3.438, -0.928, 5.5], [-6.653, 1.328, 5.818], [-9.105, -6.395, 5.818], [-11.129, -4.061, 6.091], [-8.677, 3.662, 6.091], [-13.343, -2.385, 6.112], [-5.636, -2.385, 6.112], [-13.104, -0.273, 6.529], [-5.397, -0.273, 6.529], [-5.092, 3.462, 6.693], [-7.544, -4.262, 6.693], [-3.566, 1.261, 6.56], [-11.274, 1.261, 6.56], [-9.705, -0.399, 7.004], [-1.998, -0.399, 7.004], [-2.931, 3.373, 7.166], [-10.638, 3.373, 7.166], [-1.232, 1.601, 7.388], [-8.939, 1.601, 7.388], [-5.026, 6.955, 7.369], [-7.478, -0.768, 7.369], [-9.539, -4.764, 7.475], [-7.087, 2.959, 7.475], [-9.298, -2.45, 7.773], [-6.847, 5.274, 7.773], [-11.646, -0.984, 8.098], [-3.938, -0.984, 8.098], [-5.696, 1.221, 8.188], [-13.403, 1.221, 8.188], [-11.407, -3.741, 8.595], [-8.955, 3.982, 8.595], [-3.597, 4.926, 8.676], [-6.049, -2.798, 8.676], [-9.341, -0.24, 9.17], [-1.634, -0.24, 9.17], [-3.288, 2.166, 9.217], [-10.995, 2.166, 9.217], [-5.745, 3.548, 9.325], [-8.196, -4.175, 9.325], [-5.464, 5.787, 9.659], [-7.916, -1.936, 9.659], [-10.079, -5.864, 9.786], [-7.628, 1.859, 9.786], [-13.772, -0.612, 9.885], [-6.065, -0.612, 9.885], [-12.077, -2.146, 10.058], [-4.37, -2.146, 10.058], [-5.433, 1.571, 10.388], [-13.147, 1.565, 10.394], [-11.442, 0.032, 10.586], [-3.728, 0.036, 10.583], [-9.876, -2.434, 10.666], [-7.416, 5.284, 10.678], [-1.88, 1.383, 10.819], [-9.591, 1.384, 10.812], [-11.749, -4.128, 11.141], [-9.298, 3.595, 11.138], [-4.033, 4.954, 11.263], [-6.482, -2.77, 11.254], [-8.188, -0.351, 11.314], [-5.726, 7.374, 11.328], [-3.745, 2.265, 11.79], [-11.452, 2.265, 11.778], [-6.08, 3.163, 11.939], [-8.538, -4.554, 11.887], [-11.796, -1.82, 12.29], [-4.111, -1.826, 12.263], [-5.84, 0.382, 12.286], [-13.551, 0.412, 12.355], [-10.667, -5.832, 12.7], [-8.222, 1.885, 12.688], [-10.376, -3.544, 12.92], [-7.933, 4.179, 12.924], [-2.345, 0.216, 13.012], [-10.056, 0.211, 13.022], [-8.493, -2.228, 13.039], [-6.044, 5.504, 13.08], [-4.359, 3.845, 13.331], [-6.812, -3.887, 13.299], [-7.871, -0.174, 13.496], [-5.408, 7.569, 13.525], [-13.911, -1.719, 13.948], [-6.204, -1.721, 13.942], [-12.364, -3.968, 13.804], [-9.917, 3.734, 13.806], [-12.054, -0.27, 13.946], [-4.365, -0.25, 13.889], [-4.073, 1.888, 14.33], [-11.798, 1.881, 14.313], [-6.438, 3.517, 14.502], [-8.835, -4.252, 14.394], [-10.663, -1.93, 14.552], [-3.026, -1.929, 14.478], [-6.309, 0.731, 14.64], [-14.008, 0.671, 14.792], [-12.867, 6.131, 16.776], [-9.413, 3.499, 16.737], [-21.365, 0.901, 16.827], [-14.517, 3.598, 16.708], [-11.088, 0.99, 16.74], [-16.271, 0.924, 16.755], [-12.78, -1.612, 16.79], [-17.908, -1.48, 16.711], [-19.636, 3.624, 16.813], [-15.434, 6.202, 16.65], [-11.957, 3.604, 16.813], [-13.798, 8.649, 16.766], [-17.094, 3.47, 16.724], [-13.682, 1.005, 16.774], [-18.811, 1.068, 16.759], [-15.352, -1.603, 16.783], [-10.305, 6.052, 16.826], [-16.955, -4.146, 16.624], [-14.623, 7.372, 18.764], [-11.145, 4.829, 18.826], [-7.656, 2.311, 18.729], [-16.276, 4.849, 18.724], [-12.802, 2.242, 18.782], [-17.926, 2.264, 18.795], [-14.49, -0.291, 18.787], [-19.617, -0.299, 18.781], [-16.192, -2.927, 18.761], [-13.718, 4.799, 18.774], [-10.218, 2.251, 18.779], [-12.048, 7.419, 18.817], [-15.363, 2.309, 18.729], [-11.918, -0.302, 18.764], [-17.056, -0.358, 18.778], [-18.863, 4.86, 18.822], [-18.744, -2.863, 18.726], [-20.503, 2.239, 18.773], [-12.867, 6.121, 20.807], [-9.402, 3.547, 20.807], [-21.352, 0.972, 20.807], [-14.54, 3.547, 20.807], [-11.076, 0.972, 20.807], [-16.214, 0.972, 20.807], [-12.75, -1.602, 20.807], [-17.888, -1.602, 20.807], [-19.679, 3.547, 20.807], [-15.436, 6.121, 20.807], [-11.971, 3.547, 20.807], [-13.762, 8.696, 20.807], [-17.11, 3.547, 20.807], [-13.645, 0.972, 20.807], [-18.783, 0.972, 20.807], [-15.318, -1.602, 20.807], [-10.298, 6.121, 20.807], [-16.992, -4.176, 20.807], [-14.599, 7.408, 22.904], [-11.135, 4.834, 22.904], [-7.67, 2.26, 22.904], [-16.273, 4.834, 22.904], [-12.808, 2.26, 22.904], [-17.946, 2.26, 22.904], [-14.482, -0.315, 22.904], [-19.62, -0.315, 22.904], [-16.155, -2.889, 22.904], [-13.704, 4.834, 22.904], [-10.239, 2.26, 22.904], [-12.03, 7.408, 22.904], [-15.377, 2.26, 22.904], [-11.913, -0.315, 22.904], [-17.051, -0.315, 22.904], [-18.842, 4.834, 22.904], [-18.724, -2.889, 22.904], [-20.515, 2.26, 22.904]]}, "run_times": ["search of a film's placings with PET-MAD (168 atoms): 158 s on 16 vCPUs (AMD EPYC).", "r²SCAN+rVV10 relaxation of a slab, 5 runs (72 to 168 atoms): 89 to 390 s each on 16 vCPUs (AMD EPYC, Intel Xeon).", "r²SCAN+rVV10 levels of a slab (168 atoms): 131 s on 16 vCPUs (AMD EPYC)."]}